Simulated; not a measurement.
{"formula": "ZrV8W3", "space_group": "P3m1", "property": "plasma frequency and Fermi velocity", "method": {"name": "r²SCAN", "program": "The DFT code and BoltzTraP2 26.3.1", "known_error": "In our tests on 28 metals, its plasma frequencies missed the measured ones by 13% in the median and were mostly too high, most of all in the magnets Fe and FeSn, at 1.7 and 2.6 times the measured."}, "notes": ["BoltzTraP2 interpolated the bands from 147 irreducible k-points. The sums over the Fermi surface are at 300 K, without spin–orbit coupling. The plasma frequency is Drude's, unscreened. All electrons are taken to have one mean free path λ, which isn't calculated. Correlations that make electrons heavier are left out."], "structure": {"cell": {"a": 5.003, "c": 8.097}, "sites": [["Zr", "1a", 0, 0, 0], ["V", "1b", "1/3", "2/3", 0.0615], ["V", "1b", "1/3", "2/3", 0.56], ["V", "3d", 0.1646, 0.8354, 0.3181], ["V", "3d", 0.5024, 0.4976, 0.8044], ["W", "1a", 0, 0, 0.6174], ["W", "1c", "2/3", "1/3", 0.1283], ["W", "1c", "2/3", "1/3", 0.5001]], "relaxed_in": "r²SCAN", "starting_structure": "a calculated one from the Alexandria database"}, "values": {"plasma_frequency_eV": 3.02, "rms_fermi_velocity_1e5_m_per_s": 3.12, "resistivity_times_mean_free_path_1e-16_ohm_m2": 17.4, "lowest_plasma_frequency_eV": 2.06, "highest_plasma_frequency_eV": 3.4, "resistivity_times_mean_free_path_along_best_axis_1e-16_ohm_m2": 14.0, "resistivity_times_mean_free_path_along_worst_axis_1e-16_ohm_m2": 33.6}, "ground_state": {"method": "r²SCAN", "program": "dft", "energy_above_hull_meV_per_atom": 39, "magnetic_order": "none"}, "notes_on_the_results": {"notes": ["The plasma frequency is 3.40 eV in the ab plane and 2.06 along c, with a root mean square of 3.02. On their own k-mesh, these sums have 0.52 states per eV and atom at the Fermi level.", "The resistivity times λ is 14.0 × 10⁻¹⁶ Ω m² in the ab plane and 33.6 along c, with a harmonic mean of 17.4."]}, "run_times": {"this_property": ["r²SCAN single point with band energies (12 atoms, 288 k-points, bands at 54 k-points): 31 s on 4 vCPUs (AMD EPYC).", "r²SCAN single point with band energies, 2 runs (12 atoms, 288 k-points): 17 s (bands at 147 k-points) and 38 s (bands at 320 k-points) on 16 vCPUs (AMD EPYC).", "BoltzTraP2, band interpolation and Boltzmann transport, 2 runs (12 atoms, 7 bands): 4 s (54 irreducible k-points) and 4 s (147 irreducible k-points) on 4 vCPUs (AMD EPYC).", "Together these used 17 vCPU-minutes."]}}